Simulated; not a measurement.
{"formula": "AuSb2", "space_group": "Pnnm", "property": "optical response and colour of a metal", "method": {"name": "r²SCAN+rVV10", "program": "dft", "known_error": "In our tests on 21 metals, its reflectance near 633 nm missed the measured one by 4 percentage points in the median, but by 19 to 28 in copper, TiN and AuAl₂, and in an earlier test by 38 in VN."}, "notes": ["The spectrum is that of independent particles, without local fields or spin–orbit coupling. The free electrons' damping isn't calculated, but taken as 0.1 eV. The transitions between bands are smeared by 0.1 eV, and their lifetimes, which would smooth peaks and dips, are left out.", "A reflectance is a flat surface's at normal incidence, and the colour is that of its mirror reflection in daylight. They and ε are means over polarisations. The film is free-standing and has that mean ε, and the sunlight is AM1.5G. The sphere is far smaller than the wavelength, and a value for a range is a mean over photon energy.", "r²SCAN+rVV10 puts the filled d bands of Au too high, so any transitions from them begin too low, in a true metal by some tenths of an eV.", "The lowest plasmon is taken as the first energy at which ε₁ rises through zero with an ε₂ under 2, or under 5 if that zero is sharp. The strongest peak of energy loss can lie far higher. Over 8 eV ε₁ often grazes zero, so the plasmon can be many eV wide, and another zero could have counted. Its energy hasn't been tested against measurement."], "caution": "The crystal's structure or ground state is in some doubt; see the notes after the results.", "values": {"unscreened_plasma_energy_of_free_electrons_eV": 5.31, "least_unscreened_plasma_energy_over_polarisations_eV": 4.62, "polarisation_of_plasmon_and_onset": "along b", "lowest_plasmon_eV": 15.52, "interband_onset_eV": null, "reflectance_percent": {"450 nm": 65, "550 nm": 65, "633 nm": 63, "650 nm": 63}, "permittivity_at_633_nm": {"ε1": -3.3, "ε2": 34}, "interband_ε2": {"0.5 eV": 26, "0.75 eV": 23, "1 eV": 31, "1.25 eV": 30, "1.5 eV": 35, "2 eV": 33, "3 eV": 14, "5 eV": 5.2}, "plasmonic_quality_−ε1/ε2_at_633_nm": 0.1, "colour_CIELAB": {"L*": 84, "a*": 0, "b*": 0, "C*": 0}, "sunlight_absorbed_by_an_opaque_piece_percent": 37, "daylight_through_a_10_nm_film_percent": 14, "width_of_hyperbolic_range_eV": 0.0, "absorption_of_a_small_sphere_in_water_um2_per_um3": {"400 to 700 nm": 12, "700 to 1350 nm": 4.0}, "mean_interband_ε2_from_800_to_2500_nm": 28}, "structure": {"cell": {"a": 5.424, "b": 6.733, "c": 4.294}, "sites": [["Au", "2a", 0, 0, 0], ["Sb", "4g", 0.2131, 0.3721, 0]], "relaxed_in": "r²SCAN+rVV10", "starting_structure": "a calculated one from the Alexandria database"}, "ground_state": {"method": "r²SCAN+rVV10", "program": "dft", "energy_above_hull_meV_per_atom": 25, "magnetic_order": "none"}, "notes_on_the_results": {"notes": ["The free electrons' plasma energy is 5.31 eV (5.3 along a, 5.9 along b and 4.6 along c). The plasmon is given for light polarised along b, where the crystal conducts best. That polarisation's ε₁ first rises through zero at 1.25 eV, but with an ε₂ of 26 that is too damped to count as a plasmon. The lowest zero that is sharp, or has little loss, is the plasmon at 15.52 eV.", "Up to 8 eV, the mean ε₂ of the transitions between bands has a local peak of 36 at 1.6 eV. For light polarised along b, the ε₂ of the transitions between bands is already over 1 at 0.3 eV, the lowest energy that is looked at, so no onset is given. A clear window, in which it stays under 1 just above the plasmon, is looked for only where the plasmon lies under 5 eV.", "At 633 nm, depending on the polarisation, it reflects 65% along a, 63% along b and 62% along c, a contrast of 2 points by the unrounded values.", "The absorption of a small sphere of it in water has no strong, clear peak between 0.5 and 5 eV, but rises to 105 μm² per μm³ by 5 eV. The sphere's plasmon needs ε₁ near −3.5 and a small ε₂.", "From 0.77 eV to 1.25 eV, ε₁ is negative for one polarisation and positive for another, and that is the widest of several such stretches. But to count as hyperbolic it has to be larger in size than ε₂ in both, and no such range is 0.05 eV wide. Within that stretch it comes nearest at 1.00 eV, where ε is 8.6 + 38i along a, −10 + 28i along b and 8.6 + 33i along c.", "The remaining notes are on the crystal's structure and ground state.", "The crystal lies 25 meV per atom above another structure of this formula, a measured one (COD 9016730) in space group Pa-3."]}, "run_times": {"this_property": ["r²SCAN+rVV10 single point with independent-particle optics (6 atoms, 400 k-points, 200-point k-mesh for the optics, 94 bands, k·p interpolation between the k-points): 87 s on 4 vCPUs (Intel Xeon)."]}}